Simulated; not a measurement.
{"formula": "Y3AlO6", "space_group": "Cmc2_1", "property": "surface energy and band edges", "of": {"face": "(2 2 1)", "terminations": ["2 O, with O at 0.27 Å and YAlO2 at 0.49 Å beneath it as cut", "O, with O at 0.26 Å and O at 0.46 Å beneath it as cut"]}, "method": {"name": "r²SCAN on a slab", "program": "dft"}, "notes": ["The cut breaks 15.6 Y–O (2.18 to 2.57 Å) and 1.1 Al–O (1.77 Å) bonds per nm², for the two new faces together.", "The slab's two sides differ, so its energy and stress are their means, and any pair of numbers is in the order of the terminations.", "The slab is bare and stoichiometric. A learned potential (PET-OMat) chose its cut.", "The remaining notes are on the crystal's structure and ground state.", "The gap in r²SCAN is typically 20 to 30% too narrow, by our tests."], "caution": "Some of these results are doubtful; see the notes after them.", "values": {"mean_surface_energy_J_per_m2": null, "ionisation_energy_eV": null, "electron_affinity_eV": null}, "structure": {"cell": {"a": 8.818, "b": 11.051, "c": 5.355}, "sites": [["Y", "4a", 0, 0.1032, 0], ["Y", "8b", 0.1927, 0.3941, 0.0447], ["Al", "4a", 0, 0.3056, 0.5813], ["O", "4a", 0, 0.2864, 0.2539], ["O", "4a", 0, 0.4548, 0.7065], ["O", "8b", 0.153, 0.238, 0.7453], ["O", "8b", 0.1605, 0.0157, 0.2738]], "relaxed_in": "r²SCAN", "starting_structure": "a calculated one from the Materials Project", "slab": {"atoms": 120, "thickness_A": 17.4, "surface_cell": {"a": 7.07, "b": 12.83, "gamma": 83.0}}}, "ground_state": {"method": "r²SCAN", "program": "dft", "energy_above_hull_meV_per_atom": 15, "magnetic_order": "none"}, "notes_on_the_results": {"notes": ["Those differ slightly, which adds to the error of any difference between the runs, and can by itself fail a check.", "As cut, the slab has an electric field inside, from a polar cut or from charge that passes between its sides, and it wasn't relaxed. Another termination of this face needn't have one. Such a field tilts a slab's levels, and makes its energy depend on its thickness. So its figures are unreliable, and none is given as a value.", "The remaining notes are on the crystal's structure and ground state.", "Learned potentials relaxed some other structures of this formula and put them higher, and DFT didn't calculate them, so one may still be lower."], "on_the_method": {"known_error": "None applies, since it gives no value."}}, "run_times": {"this_property": ["The learned potential PET-OMat, first guess at the structure, which DFT may not use (20 atoms): 10 s on 4 vCPUs (Intel Xeon).", "The learned potential PET-OMat, screening and relaxations of candidate slabs, 4 runs (at most 128 atoms): from 72 s (1 face) to 8.8 min (13 faces) on 16 vCPUs, summing to 16 min.", "r²SCAN relaxation in a fixed cell (40 atoms, 9 k-points, cell with vacuum, 4 steps): 4 s on one H100 GPU.", "r²SCAN relaxation in a fixed cell (60 atoms, 9 k-points, cell with vacuum, 6 steps): 57 s on 4 vCPUs (AMD EPYC 9R45).", "r²SCAN single point, 4 runs: from 21 s (20 atoms, 48 k-points) to 39 s (20 atoms, 54 k-points) on 4 vCPUs, summing to 2.0 min.", "r²SCAN single point, 3 runs: from 20 s (60 atoms, 12 k-points, cell with vacuum) to 2.6 min (120 atoms, 6 k-points, cell with vacuum) on 16 vCPUs, summing to 4.8 min.", "r²SCAN single point (120 atoms, 40 k-points, cell with vacuum): 13 s on one H100 GPU.", "r²SCAN single point with band energies, 3 runs (60 atoms, 12 k-points, bands at 22 k-points, cell with vacuum): 29 to 54 s each on 16 vCPUs, summing to 1.9 min.", "HSE06 single point with band energies (20 atoms, 36 k-points, bands at 5 k-points): 18 s on 16 vCPUs (AMD EPYC).", "r²SCAN single point with band energies (20 atoms, 36 k-points, bands at 1 k-point): 15 s on 4 vCPUs (Intel Xeon Platinum 8259CL).", "HSE06 single point (40 atoms, 6 k-points, cell with vacuum): 2.9 min on 16 vCPUs (AMD EPYC).", "r²SCAN relaxation in a fixed cell, 4 runs (6 k-points, cell with vacuum): from 18 s (60 atoms, 5 steps) to 28 s (40 atoms, 6 steps) on 16 vCPUs, summing to 86 s.", "r²SCAN single point, 6 runs: from 17 s to 86 s (both of those: 40 atoms, 6 k-points, cell with vacuum) on 4 vCPUs, summing to 3.5 min.", "r²SCAN single point, 7 runs: from 16 s (60 atoms, 12 k-points, cell with vacuum) to 5.6 min (120 atoms, 42 k-points, cell with vacuum) on 16 vCPUs, summing to 17 min.", "HSE06 single point, 2 runs (40 atoms, 6 k-points, cell with vacuum): 41 to 53 s each on 16 vCPUs (AMD EPYC).", "Together these used 13 vCPU-hours and 17 s of an H100.", "These runs were for 6 cuts of its faces together."]}}